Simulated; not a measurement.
{"formula": "TaFeRh2", "space_group": "P4/mmm", "property": "orbital make-up of the electronic states", "method": {"name": "r²SCAN, with Löwdin's projections of the states", "program": "our DFT code", "known_error": "In our tests on 61 crystals, our DFT code and VASP agreed within 0.05 eV on a centre and 1 point on a share nine times in ten, but another choice of orbitals often changes a share by 10 to 60% of itself, and typically moves a centre by 0.1 eV, or by 0.3 for an early metal's d and 0.7 for a metal's p."}, "notes": ["Our DFT code projects the states on free atoms' orbitals, made orthogonal by Löwdin's method, and our own script averages over energy, so counts and shares are approximate.", "A shell's centre is the mean energy of the middle 80% of its filled states, over all its element's atoms, and its marks are the means around their 10% and 90% points. Its count includes its share of the bonds, so a formally empty shell has one too.", "Energies are from the Fermi level, and states are counted down to −12 eV, or −17 for Ta 5d. A shell may have gaps between its marks, so its centre is a mean and needn't be a level. Weight in a distant band can pull a mark far out, and the centre too.", "Densities of states are of both spins, and are converged to about 5%, except beside narrow peaks and in dips. Those at the Fermi level are averaged over about 0.1 eV, so beside a steep edge they take in its tail.", "The rest of the states lies in shells that aren't named, such as most elements' outer s, or in no orbital, as between the atoms. Most metals' empty p shells aren't projected on, so their neighbours' counts and shares take in part of that weight.", "These states are calculated without spin–orbit coupling, which would split Ta 5d.", "The remaining notes are on the crystal's structure and ground state.", "r²SCAN puts the magnetic metals Cr, Fe and Co too low in energy beside many of their compounds, so one that has been made can seem unstable, most of all where that element is among its competing phases.", "r²SCAN can give a metal moments that are too large, or that the real one lacks, and can choose the wrong order."], "values": {"filled_shells": {"Ta 5d": {"electrons_per_atom": 3.8, "centre_eV": -3.31, "lower_mark_eV": -5.4, "upper_mark_eV": -0.8}, "Fe 3d": {"electrons_per_atom": 6.6, "centre_eV": -2.82, "lower_mark_eV": -4.9, "upper_mark_eV": -0.6}, "Rh 4d": {"electrons_per_atom": 8.3, "centre_eV": -3.11, "lower_mark_eV": -5.2, "upper_mark_eV": -1.0}}, "states_at_the_fermi_level_per_eV_per_atom": 0.41, "mean_states_per_eV_per_atom_in_ranges_from_the_fermi_level": {"−1.5 to 0 eV": 0.93, "−0.3 to 0 eV": 0.53, "0 to 0.3 eV": 0.4, "0 to 1.5 eV": 0.65}, "shares_at_the_fermi_level_percent": {"Fe 3d": 40, "Rh 4d": 28, "Ta 5d": 18, "the rest": 14}, "states_at_the_fermi_level_per_eV_per_atom_of_its_element": {"Ta 5d": 0.29, "Fe 3d": 0.65, "Rh 4d": 0.23}}, "structure": {"cell": {"a": 3.934, "c": 3.672}, "sites": [["Ta", "1a", 0, 0, 0], ["Fe", "1c", 0.5, 0.5, 0], ["Rh", "2e", 0, 0.5, 0.5]], "relaxed_in": "r²SCAN", "starting_structure": "a calculated one from the Alexandria database"}, "ground_state": {"method": "r²SCAN", "program": "our DFT code", "energy_above_hull_meV_per_atom": 16, "magnetic_order": "ferromagnetic"}, "notes_on_the_results": {"notes": ["Within 1.5 eV of the Fermi level the density of states, per eV and atom and averaged over about 0.1 eV, is highest (1.33) at −0.65 eV. Within 1.5 eV of the Fermi level it is lowest (0.31) at +0.50 eV."]}, "run_times": {"this_property": ["Our DFT code, r²SCAN single point with density of states (4 atoms, 810 k-points, 5,202-point k-mesh for the density of states, spin-polarised): 46 s on 4 vCPUs (AMD EPYC)."]}}